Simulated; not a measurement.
{"formula": "In2Bi", "space_group": "Cmcm", "property": "electric field gradients and quadrupole couplings", "method": {"name": "r²SCAN+rVV10", "program": "dft", "known_error": "In our tests on 74 crystals, 83 quadrupole couplings of various elements lay typically 10% from the measured ones, and within 25% four times in five, though small ones can be far off."}, "notes": ["The gradients are for atoms at rest. Vzz is the tensor's principal value of largest size. A coupling is the size of eQVzz/h, for the isotope's tabulated quadrupole moment Q (Stone, IAEA, INDC(NDS)-0833, 2021, and for Bi arXiv:2503.19488). A site's number counts its element's sites in the structure's order. The gradients are calculated with harder PAW data than usual, which can change the gradients at elements other than Bi by about a tenth.", "Spin–orbit coupling is left out, which can move the gradients at and beside In and Bi. In our tests it moved some heavy elements' by next to nothing, and Bi's in Bi₂Se₃ by over half."], "caution": "Some of these results are doubtful; see the notes after them.", "structure": {"cell": {"a": 5.599, "b": 9.853, "c": 6.188}, "sites": [["In", "4c", 0, 0.0018, 0.25], ["In", "4c", 0, 0.6663, 0.25], ["Bi", "4c", 0, 0.3336, 0.25]], "relaxed_in": "r²SCAN+rVV10", "starting_structure": "a calculated one from the Alexandria database"}, "values": {"sites": {"In1": {"Vzz_1e21_V_per_m2": -8.32, "asymmetry": 0.12, "isotope": "115In", "quadrupole_coupling_size_MHz": 155, "highest_NQR_line_MHz": 25.8}, "In2": {"Vzz_1e21_V_per_m2": -5.25, "asymmetry": 0.29, "isotope": "115In", "quadrupole_coupling_size_MHz": 98.0, "highest_NQR_line_MHz": 16.2}, "Bi": {"Vzz_1e21_V_per_m2": -22.7, "asymmetry": 0.1, "Vzz_axis": "along c (towards a neighbouring In)", "isotope": "209Bi", "quadrupole_coupling_size_MHz": 232, "highest_NQR_line_MHz": 38.6}}}, "ground_state": {"method": "r²SCAN+rVV10", "program": "dft", "energy_above_hull_meV_per_atom": 23, "magnetic_order": "none"}, "notes_on_the_results": {"notes": ["By Löwdin's projections, Bi's p orbital along the axis of Vzz holds 1.10 electrons, and the two across it 1.00 each on average. These counts move charge from anions to cations, so they compare only between sites with like neighbours, and to about 0.03 electron. In our tests an imbalance of under 0.2 electron followed the gradient poorly.", "At In1 and In2, a coarser mesh of k-points may change the gradient by up to a quarter, or by 0.04 × 10²¹ V/m² where it is small.", "The remaining notes are on the crystal's structure and ground state.", "The crystal's relaxation began in space group Pnma with 12 atoms in the primitive cell, and ended within 0.03 Å of the higher symmetry of space group Cmcm."]}, "run_times": {"this_property": ["r²SCAN+rVV10 single point with electric field gradients, 2 runs (6 atoms, 800 eV cutoff): 45 s (1,152 k-points) and 72 s (2,400 k-points) on 16 vCPUs (Intel Xeon).", "r²SCAN+rVV10 single point (6 atoms, 560 k-points): 15 s on 4 vCPUs (Intel Xeon).", "Together these used 32 vCPU-minutes."]}}